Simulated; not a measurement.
{"formula": "BaBr2", "space_group": "Pnma", "property": "relaxed structure and ground state", "method": {"name": "r²SCAN", "program": "ABINIT 10.8.3", "in_general": "The crystal is relaxed with density functional theory in ABINIT, a plane-wave PAW code, using r²SCAN, a meta-GGA functional, with spin. DFT starts from a learned potential's guess (PET-MAD or PET-OMat) where that lies near the starting structure, and from the starting structure too where the guess goes far. A few collinear magnetic orders are tried wherever a moment survives, and the relaxation keeps the starting symmetry unless such an order lowers it. All this is at 0 K, for perfectly ordered crystals, without zero-point energy, spin–orbit coupling, a Hubbard U or long-range dispersion forces. ABINIT's PAW files are the JTH set, which was made with PBE."}, "values": {"volume_Å3_per_atom": 34.87, "density_g_per_cm3": 4.72, "formation_energy_eV_per_atom": -2.528, "band_gap_eV": 4.79, "least_direct_gap_eV": 4.79, "magnetic_order": "none"}, "structure": {"cell": {"a": 8.343, "b": 5.003, "c": 10.024}, "sites": [["Ba", "4c", 0.2483, 0.25, 0.1173], ["Br", "4c", 0.0267, 0.25, 0.8314], ["Br", "4c", 0.1431, 0.25, 0.4292]], "relaxed_in": "r²SCAN", "starting_structure": "a measured one from the Crystallography Open Database", "before_relaxation": {"space_group": "Pnma", "cell": {"a": 8.276, "b": 4.956, "c": 9.919}, "sites": [["Ba", "4c", 0.2447, 0.25, 0.1149], ["Br", "4c", 0.0284, 0.25, 0.8401], ["Br", "4c", 0.1422, 0.25, 0.4272]]}}, "measured": ["Measured at an unlisted temperature: a = 8.276 Å, b = 4.956 Å and c = 9.919 Å (Brackett et al., Journal of Physical Chemistry 67, 2132, 1963; COD 1527183). The relaxed volume is 2.8% larger. In the measured cell, the relaxed fractional coordinates put every atom within 0.09 Å of its measured place."], "notes_on_the_results": {"notes": ["Relaxed BaBr₂: space group Pnma, 12 atoms in the primitive cell, 34.87 Å³ per atom, 4.72 g/cm³", "Neighbours: Ba has 9 Br at 3.25 to 3.79 Å. Br1 has 5 Ba (1 at 3.41, 2 at 3.43 and 2 at 3.79 Å). Br2 has 4 Ba (1 at 3.25, 2 at 3.26 and 1 at 3.33 Å).", "Formation energy: −2.528 eV per atom, from bcc Ba (space group Im-3m) and solid Br₂ (space group Cmce).", "Magnetism: no moments survive from a start with parallel spins.", "Band gap (r²SCAN): 4.79 eV, direct, at Γ."]}, "run_times": {"this_calculation": ["ABINIT, r²SCAN single point, 2 runs (12 atoms): 3.1 min (12 k-points, spin-polarised, light settings) and 4.1 min (54 k-points) on 16 vCPUs (AMD EPYC).", "The learned potential PET-OMat, finite-difference Hessian to precondition DFT's relaxation (12 atoms): 10 s on 4 vCPUs (AMD EPYC).", "ABINIT, r²SCAN relaxation (12 atoms, 12 k-points, 3 steps): 6.5 min on 16 vCPUs (AMD EPYC).", "ABINIT, r²SCAN single point with band energies (12 atoms, 24 k-points, bands at 74 k-points): 10 min on 16 vCPUs (AMD EPYC).", "Together these used 6.4 vCPU-hours."]}}